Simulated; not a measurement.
{"formula": "MgSnN2", "space_group": "I-42d", "property": "Seebeck coefficient against doping and temperature", "of": {"carriers": "holes"}, "method": {"name": "Boltzmann equation at a constant relaxation time, on r²SCAN's bands with spin–orbit coupling", "program": "The DFT code and BoltzTraP2 26.3.1", "known_error": "In our only tests with gaps over 1 eV in r²SCAN, on three oxides and TiCoSb, whose gaps reach 2.2 eV, it fell short of all 14 measured coefficients, typically by a third."}, "notes": ["BoltzTraP2 interpolated the bands from 247 k-points that symmetry leaves distinct, and misses further points near the edges by about 1 meV.", "Each mass is that of one parabolic band with as many holes and the same conductivity or Seebeck coefficient.", "The values without an axis are for grains of all orientations side by side.", "While one sign of carrier conducts, the coefficient depends on how the relaxation time changes with energy, and not on its length. The second set of values has scattering in proportion to the density of states, which in doped crystals missed measurements by more, nearly always falling short, and sometimes had the wrong sign.", "Doping only moves the Fermi level in the static crystal's bands, which is crude at 10²¹ per cm³. Phonon drag and polarons are left out, and whether the crystal can be so doped or so heated isn't calculated.", "The remaining notes are on the crystal's structure and ground state.", "The gap in r²SCAN is typically 20 to 30% too narrow, by our tests."], "caution": "Some of these results are doubtful; see the notes after them.", "values": {"net_doping_per_cm3": [1e+18, 1e+19, 1e+20, 1e+21], "seebeck_coefficient_microvolt_per_K": {"300 K": [693, 495, 299, 122], "600 K": [778, 580, 382, 192], "900 K": [824, 627, 429, 235]}, "seebeck_coefficient_with_scattering_by_density_of_states_microvolt_per_K": {"300 K": [640, 443, 251, 89], "600 K": [730, 532, 335, 149], "900 K": [666, 577, 380, 188]}, "seebeck_coefficient_by_axis_microvolt_per_K": {"a": {"300 K": [693, 495, 299, 121], "600 K": [777, 579, 382, 191], "900 K": [823, 625, 427, 233]}, "c": {"300 K": [693, 495, 299, 123], "600 K": [780, 582, 384, 194], "900 K": [827, 630, 432, 238]}}, "conductivity_over_relaxation_time_1e18_per_ohm_m_s": {"300 K": [0.019, 0.19, 1.9, 19], "600 K": [0.018, 0.18, 1.8, 18], "900 K": [0.017, 0.17, 1.7, 16]}, "conductivity_over_relaxation_time_by_axis_1e18_per_ohm_m_s": {"a": {"300 K": [0.018, 0.18, 1.8, 18], "600 K": [0.018, 0.18, 1.8, 17], "900 K": [0.016, 0.16, 1.6, 16]}, "c": {"300 K": [0.02, 0.2, 2.0, 20], "600 K": [0.019, 0.19, 1.9, 19], "900 K": [0.018, 0.18, 1.8, 17]}}, "undoped_seebeck_coefficient_microvolt_per_K": {"900 K": -605}, "undoped_seebeck_coefficient_with_scattering_by_density_of_states_microvolt_per_K": {"900 K": -773}, "undoped_seebeck_coefficient_by_axis_microvolt_per_K": {"a": {"900 K": -610}, "c": {"900 K": -597}}, "undoped_conductivity_over_relaxation_time_1e18_per_ohm_m_s": {"900 K": 0.0012}, "undoped_conductivity_over_relaxation_time_by_axis_1e18_per_ohm_m_s": {"a": {"900 K": 0.0011}, "c": {"900 K": 0.0012}}, "undoped_carriers_of_each_sign_per_cm3": {"900 K": 7600000000000000.0}, "fermi_level_below_the_valence_band_top_eV": {"300 K": [-0.14, -0.08, -0.02, 0.07], "600 K": [-0.34, -0.22, -0.1, 0.04], "900 K": [-0.56, -0.38, -0.2, 0.0]}, "conductivity_mass_in_electron_masses": {"300 K": [1.5, 1.5, 1.5, 1.5], "600 K": [1.6, 1.6, 1.6, 1.6], "900 K": [1.7, 1.7, 1.7, 1.7]}, "seebeck_mass_in_electron_masses": {"300 K": [4.7, 4.7, 4.7, 4.6], "600 K": [4.5, 4.5, 4.5, 4.5], "900 K": [4.4, 4.4, 4.4, 4.3]}, "highest_power_factor_over_relaxation_time_1e10_W_per_m_K2_s": {"300 K": 28, "600 K": 66, "900 K": 90}, "doping_at_that_power_factor_per_cm3": {"300 K": 7e+20, "600 K": 1e+21, "900 K": 1e+21}, "seebeck_coefficient_at_that_power_factor_microvolt_per_K": {"300 K": 142, "600 K": 192, "900 K": 235}, "gap_of_these_bands_eV": 1.5}, "structure": {"cell": {"a": 4.83, "c": 9.564}, "sites": [["Mg", "4a", 0, 0, 0], ["Sn", "4b", 0, 0, 0.5], ["N", "8d", 0.254, 0.25, 0.125]], "relaxed_in": "r²SCAN", "starting_structure": "a calculated one from the Open Quantum Materials Database"}, "ground_state": {"method": "r²SCAN", "program": "dft", "energy_above_hull_meV_per_atom": 21, "magnetic_order": "none"}, "notes_on_the_results": {"notes": ["The bands have a gap of 1.50 eV, against a gap of 1.50 eV without spin–orbit coupling.", "Within 0.3 eV of their top, the valence bands have maxima at Γ (one valley, shared by 3 bands).", "At 900 K and light doping, the undoped crystal's own electrons and holes shrink the second set's values, which then hang on the gap.", "The undoped values hang on the gap, and the coefficient above all on the assumption that electrons and holes have the same relaxation time. At 900 K they hold only for a perfect crystal, since a real one's defects can outnumber so few carriers. At 900 K the coefficient can be tens of μV/K off, since the sums count no state over 18 kT from the Fermi level. At 300 and 600 K the gap is too wide for the sums to give them.", "The highest power factor is sought among the dopings of 10¹⁷ to 10²¹ per cm³ that give the coefficient the carriers' own sign, and leave the Fermi level within 0.5 eV of the gap. At 600 and 900 K it is still rising at one of those limits.", "The remaining notes are on the crystal's structure and ground state.", "The crystal lies 21 meV per atom above another structure of this formula, one from the Materials Project in space group Pna2_1."]}, "run_times": {"this_property": ["r²SCAN+SOC single point with band energies, 3 runs (8 atoms, 75 k-points): from 8 s (bands at 48 k-points) to 12 s (bands at 139 k-points) on 16 vCPUs (AMD EPYC), summing to 30 s.", "BoltzTraP2, band interpolation and Boltzmann transport (8 atoms, 14 bands, 247 irreducible k-points): 10 s on 4 vCPUs (AMD EPYC).", "BoltzTraP2, band interpolation and search for valleys (8 atoms, 14 bands, 247 irreducible k-points): 4 s on 4 vCPUs (AMD EPYC).", "Together these used 8.9 vCPU-minutes."]}}